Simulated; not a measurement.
{"formula": "BaPd2O3", "space_group": "I4_1/amd", "property": "surface energy and band edges", "of": {"face": "(0 0 1)", "termination": "half a plane of Pd, with BaO3 at 1.35 Å beneath it as cut"}, "method": {"name": "r²SCAN on a slab, with HSE06 for the band edges that are marked so", "program": "dft", "known_error": "In our tests on ten faces, ionisation energies were on average 0.4 eV off in HSE06 and 0.8 in r²SCAN, and up to 1.1 and 1.7 too low (MgO), and seven faces' affinities 0.3 and 0.4 eV off on average, and up to 0.9 and 1.2; the surface energy is untested."}, "notes": ["The band edges are the crystal's own, and leave out the face's states in the gap.", "The cut leaves half of one plane on each side, and a face that ends in a whole plane can have very different values.", "The cut breaks 11.4 Pd–O (2.00 to 2.03 Å) and 5.7 Ba–O (2.65 Å) bonds per nm², for the two new faces together.", "The slab is bare and stoichiometric. A learned potential (PET-OMat) chose its cut and starting positions, from which r²SCAN relaxed it, with its middle held. A reconstruction may have been missed.", "The remaining notes are on the crystal's structure and ground state.", "In our tests on compounds of Rh, Ir, Pd, Pt or Au with oxygen or a halogen, the gap in r²SCAN was typically 30 to 50% narrower than HSE06's, which may itself be too wide."], "caution": "Some of these results are doubtful; see the notes after them.", "values": {"surface_energy_J_per_m2": 1.53, "ionisation_energy_eV": 4.12, "electron_affinity_eV": 2.87, "ionisation_energy_hse06_eV": 4.59, "electron_affinity_hse06_eV": 1.83, "gap_at_face_eV": 0.27, "filled_surface_states_above_valence_top_eV": 0.15, "empty_surface_states_below_conduction_bottom_eV": 0.83, "tensile_surface_stress_averaged_over_directions_N_per_m": 0.3, "outer_atoms_move_out_from_slab_middle_A": {"Pd": -0.41}}, "structure": {"origin_choice": 2, "cell": {"a": 5.927, "c": 10.767}, "sites": [["Ba", "4a", 0, 0.75, 0.125], ["Pd", "8d", 0, 0, 0.5], ["O", "4b", 0, 0.25, 0.375], ["O", "8e", 0, 0.25, 0.1212]], "relaxed_in": "r²SCAN", "starting_structure": "a guess, made by putting other elements into another crystal's structure, and relaxing or resizing it with learned potentials", "slab": {"atoms": 36, "thickness_A": 16.2, "surface_cell": {"a": 5.93, "b": 5.93, "gamma": 90.0}}}, "ground_state": {"method": "r²SCAN", "program": "dft", "energy_above_hull_meV_per_atom": 9, "magnetic_order": "none"}, "notes_on_the_results": {"notes": ["HSE06 changes the step in potential across the face by 0.4 eV, far more than usual, so its band edges are less sure.", "The remaining notes are on the crystal's structure and ground state.", "The crystal's relaxation began in space group P4_12_12 with 24 atoms in the primitive cell, and ended within 0.03 Å of the higher symmetry of space group I4_1/amd."]}, "run_times": {"this_property": ["The learned potential PET-OMat, first guess at the structure, which DFT may not use (12 atoms): 10 s on 4 vCPUs (AMD EPYC).", "The learned potential PET-OMat, screening and relaxations of candidate slabs, 4 runs (at most 128 atoms): from 1.7 min (1 face) to 7.7 min (12 faces) on 16 vCPUs (AMD EPYC), summing to 13 min.", "r²SCAN single point, 12 runs: from 12 s (48 atoms, 6 k-points, cell with vacuum) to 1.7 min (72 atoms, 40 k-points, cell with vacuum) on 16 vCPUs, summing to 10 min.", "r²SCAN single point, 7 runs: from 7 s (12 atoms, 80 k-points) to 95 s (36 atoms, 9 k-points, cell with vacuum) on 4 vCPUs, summing to 3.6 min.", "r²SCAN relaxation in a fixed cell, 7 runs (cell with vacuum): from 9 s (24 atoms, 9 k-points, 7 steps) to 4.8 min (72 atoms, 24 k-points, 6 steps) on 16 vCPUs, summing to 9.2 min.", "r²SCAN single point with band energies, 3 runs (cell with vacuum): from 50 s (60 atoms, 9 k-points, bands at 20 k-points) to 6.7 min (72 atoms, 40 k-points, bands at 17 k-points) on 16 vCPUs, summing to 9.3 min.", "r²SCAN single point with band energies (12 atoms, 75 k-points, bands at 1 k-point): 13 s on 4 vCPUs (Intel Xeon).", "HSE06 single point with band energies (12 atoms, 75 k-points, bands at 3 k-points): 42 s on 16 vCPUs (Intel Xeon).", "HSE06 single point, 3 runs (cell with vacuum): from 33 s (36 atoms, 4 k-points) to 2.1 min (48 atoms, 6 k-points) on 16 vCPUs, summing to 3.5 min.", "Together these used 13 vCPU-hours.", "These runs were for 5 cuts of its faces together."]}}